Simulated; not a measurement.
{"formula": "Mg5Au2Zn", "space_group": "Pbam", "property": "Mössbauer parameters", "of": {"nucleus": "197Au"}, "method": {"name": "r²SCAN", "program": "dft", "known_error": "Those of linear gold(I) were 11 to 38% too small, and those of square-planar gold(III) up to 1.9 mm/s off, most of all where the measured one is near zero."}, "notes": ["Spin–orbit coupling is left out, which can move the gradients at and beside Au. In our tests it moved some heavy elements' by next to nothing, and Bi's in Bi₂Se₃ by over half.", "The line was fitted to shifts from −1.47 to +2.45 mm/s, so one outside that range may be further off."], "structure": {"cell": {"a": 5.819, "b": 11.245, "c": 4.461}, "sites": [["Mg", "2a", 0, 0, 0], ["Mg", "4g", 0.1112, 0.2647, 0], ["Mg", "4h", 0.1731, 0.6114, 0.5], ["Au", "4h", 0.1546, 0.8644, 0.5], ["Zn", "2c", 0, 0.5, 0]], "relaxed_in": "r²SCAN", "starting_structure": "a calculated one from the Alexandria database"}, "values": {"sites": {"Au": {"isomer_shift_mm_per_s": null, "quadrupole_splitting_mm_per_s": -0.66, "Vzz_1e21_V_per_m2": -5.99, "asymmetry": 0.5, "Vzz_axis": "along c"}}}, "ground_state": {"method": "r²SCAN", "program": "dft", "energy_above_hull_meV_per_atom": 60, "magnetic_order": "none"}, "notes_on_the_results": {"notes": ["The parameters are for atoms at rest. Velocities are for the γ ray of 77.3 keV. The splitting has the sign of eQVzz, for the ground level's tabulated quadrupole moment Q of +547 mb (Stone, IAEA, INDC(NDS)-0833, 2021).", "At Au the isomer shift comes out as +5.01 mm/s.", "At Au, a coarser mesh of k-points changes the quadrupole splitting by 0.05 mm/s.", "By Löwdin's projections in the DFT code, Au's d orbitals hold 9.83 electrons, and dxy + dx²−y² − (dxz + dyz)/2 − dz² is 0.00, with z along the axis of Vzz. These counts move charge from anions to cations, so they compare only between sites with like neighbours, and to about 0.03 electron. A positive imbalance makes Vzz more positive, but uneven p orbitals, which aren't counted, often outweigh it.", "The isomer shift is against a source in Pt, from the density at the nucleus by a straight line that is fitted to the measured shifts of 12 sites. It misses those by nearly a fifth of their range, so the shift isn't given as a value."]}, "run_times": {"this_property": ["r²SCAN single point with electric field gradients (16 atoms, 640 k-points): 79 s on 4 vCPUs (Intel Xeon).", "r²SCAN single point with electric field gradients on a coarser k-mesh as a check (16 atoms, 288 k-points): 72 s on 4 vCPUs (Intel Xeon).", "r²SCAN single point (16 atoms, 288 k-points): 28 s on 16 vCPUs (Intel Xeon).", "Together these used 18 vCPU-minutes."]}}